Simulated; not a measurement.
{"formula": "BN", "space_group": "F-43m", "property": "a dopant's or impurity's charge states, levels and formation energy", "of": {"defect": "Ta on B's site"}, "series": ["Guests on B's site in BN (F-43m)", "Ta on B's site in different crystals"], "results": {"r²SCAN": {"method": {"name": "r²SCAN supercell at one k-point, searched from several starting structures in PBEsol, corrected for its size, and set against HSE06's band edges, with the energies of the states that are stable or nearly so from a larger supercell of 280 atoms", "program": "VASP 6.6.1 for the supercells and the alignment of the band edges, and our DFT code for the host's permittivities, gap in HSE06 and competing phases, with our own scripts for the search, the relaxations and the size correction", "known_error": "As it's run here, against 33 measured levels of 4d and 5d metals on a site (21 in Si or Ge), this method was 0.18 eV off on average, or 14% of the gap (35% at worst), and mostly too high, where guessing mid-gap is 26% off. Any that it didn't find in the gap (5) count as at its edge. That passed our mark. The tests of the method as it's run here weren't blind: the calculation, and our rules for which values count, were refined after results on those cases had been seen, though nothing was fitted to them. Formation energies were checked only for 8 interstitial 3d metals in Si, and were 0.43 eV (16%) from measured ones on average, and mostly too low.", "formation_energies": "They are VASP's, all lowered by 0.28 eV, which is our DFT code's difference from it on single points at a charge of +1, each with its own elements. That is because VASP's PAW files here are lighter."}, "values": {"host_band_gap_in_HSE06_eV": 5.79, "stable_charges": [2, 1, 0], "transition_levels": [{"charges": "+2/+1", "above_valence_band_eV": 2.67, "below_conduction_band_eV": 3.12}, {"charges": "+1/0", "above_valence_band_eV": 4.06, "below_conduction_band_eV": 1.73}], "formation_energy_with_fermi_level_at_valence_band_top_eV": {"+2": 4.93, "+1": 7.6, "0": 11.66, "-1": 17.95}, "formation_energy_with_fermi_level_in_mid_gap_eV": 10.5, "growth_for_these_energies": {"favours_the_defect": "most", "chemical_potentials_from_elements_at_0_K_eV": {"Ta": -0.92, "B": -0.85}, "in_equilibrium_with": ["solid TaN from the Materials Project"]}, "unpaired_electrons": {"+2": 0, "+1": 1, "0": 2}, "capture_of_a_carrier": {"charge_before": 2, "captures": "electron", "zero_phonon_line_eV": 3.11, "relaxation_energy_eV": 0.49, "mean_phonon_energy_meV": 131, "huang_rhys_factor": 3.7, "classical_barrier_to_nonradiative_capture_eV": 3.52, "emission_peak_if_radiative_eV": 2.62, "emission_width_at_300_K_eV": 0.6}}, "bader_charges": {"method": "Bader's partition of r²SCAN's density in our DFT code, on VASP's structures and spins, in units of e. They are usually much smaller than formal charges.", "by_the_cell's_charge": {"+2": {"guest": 2.54, "atom_that_it_replaces": 2.26, "nearest_neighbours": [{"element": "N", "count": 4, "mean_charge": -1.99, "in_the_perfect_crystal": -2.26}]}, "+1": {"guest": 2.17, "atom_that_it_replaces": 2.26, "nearest_neighbours": [{"element": "N", "count": 4, "mean_charge": -2.08, "in_the_perfect_crystal": -2.26}]}, "0": {"guest": 1.75, "atom_that_it_replaces": 2.26, "nearest_neighbours": [{"element": "N", "count": 4, "mean_charge": -2.17, "in_the_perfect_crystal": -2.26}]}}}, "second_code": {"method": "Our DFT code repeated the stable states in r²SCAN as single points on VASP's structures and spins, with its own PAW files and its own energies of the elements. It then searched each for a lower electronic state, with the spin free and the atoms held. The structures, the band edges, any change in a larger supercell and any hydrogen-like estimate are taken from the first calculation, so those aren't checked.", "levels_above_valence_band": {"(+2/+1)": {"VASP_eV": 2.67, "dft_eV": 2.68, "difference_as_percent_of_the_gap": 0.0}, "(+1/0)": {"VASP_eV": 4.06, "dft_eV": 4.06, "difference_as_percent_of_the_gap": 0.0}}, "formation_energy_from_the_elements_in_mid_gap": {"VASP_eV": 10.71, "dft_eV": 10.43, "difference_as_percent": -2.6}, "search_by_charge": {"+2": "It found no state more than 0.05 eV lower.", "+1": "It found no state more than 0.05 eV lower.", "0": "It found no state more than 0.05 eV lower."}}, "g0w0": {"method": "Our DFT code ran G₀W₀ from r²SCAN, without spin–orbit coupling, on the host's own cell, with a k-mesh of 6×6×6, and on the defect's closed shells, with the supercell's 128 sites and one k-point. A closed shell's quasiparticle gives the level with the atoms held, and our own code corrects that for the cell's size, taking its charge as a point. VASP's energy of the relaxation that follows is added where an electron leaves, and subtracted where one arrives. A level that takes several electrons at once is the mean of its steps. These levels weren't converged in the cell's size or checked against measurements, and a d or f level can depend strongly on the functional from which G₀W₀ starts.", "host's_gap_eV": 6.64, "levels": {"(+2/+1)": {"r²SCAN's_level_as_percent_of_HSE06's_gap": 46, "G₀W₀'s_level_above_its_valence_band_eV": 2.85, "as_percent_of_its_gap": 43, "steps": [{"from_charge": 2, "to_charge": 1, "G₀W₀'s_level_with_the_atoms_held_eV": 3.41, "r²SCAN's_relaxation_energy_eV": 0.49, "change_in_a_larger_supercell_eV": -0.07}]}}}}, "HSE06": {"method": {"name": "HSE06 supercell at one k-point, with the atoms relaxed from where r²SCAN left them after a search in PBEsol, and corrected for its size, with r²SCAN's changes of energy in a larger supercell of 280 atoms", "program": "Our DFT code, after the semilocal runs in VASP 6.6.1, with our own scripts for the search, the relaxations and the size correction", "known_error": "As it's run here, against 33 measured levels of 4d and 5d metals on a site (21 in Si or Ge), this method was 0.12 eV off on average, or 10% of the gap (32% at worst), and mostly too high, where guessing mid-gap is 26% off. Any that it didn't find in the gap (6) count as at its edge. That passed our mark. The tests of the method as it's run here weren't blind: the calculation, and our rules for which values count, were refined after results on those cases had been seen, though nothing was fitted to them."}, "values": {"host_band_gap_eV": 5.79, "stable_charges": [2, 1, 0], "transition_levels": [{"charges": "+2/+1", "above_valence_band_eV": 2.45, "below_conduction_band_eV": 3.34}, {"charges": "+1/0", "above_valence_band_eV": 3.93, "below_conduction_band_eV": 1.86}], "capture_of_a_carrier": {"charge_before": 2, "captures": "electron", "zero_phonon_line_eV": 3.34, "relaxation_energy_eV": 0.49, "mean_phonon_energy_meV": 131, "huang_rhys_factor": 3.8, "classical_barrier_to_nonradiative_capture_eV": 4.12, "emission_peak_if_radiative_eV": 2.85, "emission_width_at_300_K_eV": 0.6}}}, "DD-RSH-CAM": {"method": {"name": "DD-RSH-CAM supercell at one k-point, with the atoms relaxed from where r²SCAN left them after a search in PBEsol, and corrected for its size, with r²SCAN's changes of energy in a larger supercell of 280 atoms", "program": "Our DFT code, after the semilocal runs in VASP 6.6.1, with our own scripts for the search, the relaxations and the size correction", "known_error": "As it's run here, against 31 measured levels of 4d and 5d metals on a site (21 in Si or Ge), this method was 0.17 eV off on average, or 13% of the gap (32% at worst), and mostly too high, where guessing mid-gap is 25% off. Any that it didn't find in the gap (6) count as at its edge. That passed our mark. It gave no value for 2 more. The tests of the method as it's run here weren't blind: the calculation, and our rules for which values count, were refined after results on those cases had been seen, though nothing was fitted to them."}, "values": {"host_band_gap_eV": 6.54, "stable_charges": [2, 1, 0], "transition_levels": [{"charges": "+2/+1", "above_valence_band_eV": 2.88, "below_conduction_band_eV": 3.66}, {"charges": "+1/0", "above_valence_band_eV": 4.34, "below_conduction_band_eV": 2.2}], "capture_of_a_carrier": {"charge_before": 2, "captures": "electron", "zero_phonon_line_eV": 3.66, "relaxation_energy_eV": 0.51, "mean_phonon_energy_meV": 132, "huang_rhys_factor": 3.9, "classical_barrier_to_nonradiative_capture_eV": 4.89, "emission_peak_if_radiative_eV": 3.16, "emission_width_at_300_K_eV": 0.61}}}}, "agreement": "The functionals r²SCAN, HSE06 and DD-RSH-CAM agree that this defect can turn positive (a donor level), and that it is stable at a charge of +2, +1 and 0. A level counts here however deep it is, and needn't dope the crystal. Of the levels that can be compared, (+2/+1) differs most: r²SCAN, HSE06 and DD-RSH-CAM put it 46%, 42% and 44% of the way up their gaps, and differ by 4% of the gap. These results aren't independent: the hybrids start from r²SCAN's structures and spins, or from each other's, and try no other charge, and r²SCAN takes HSE06's band edges.", "formation_energy_from_the_elements_in_mid_gap": {"about": "The guest comes from its element at 0 K, and any atom that it replaces returns to its own, so no compound limits their chemical potentials. The Fermi level is in the middle of HSE06's gap, and each method has its own lowest charge there. The elements have r²SCAN's structures and magnetic orders in each method, but for weak moments and moves worth under 0.05 eV, and any change that r²SCAN found in a larger supercell is added in each. Unless it's noted otherwise, the r²SCAN and rev-vdW-DF2 values are VASP's, shifted by our DFT code's difference from it on single points in r²SCAN. The HSE06 value comes from the same code and supercells as its levels, with no dispersion forces. The rev-vdW-DF2 value comes from single points in VASP on r²SCAN's structures and spins, at each charge within 0.5 eV of the lowest in r²SCAN. HSE06's and rev-vdW-DF2's formation energies haven't been checked against measurements. HSE06's value rests on elemental Ta, and a hybrid is poorly suited to a metal with partly filled d bands. The shift of VASP's values is 0.28 eV downwards.", "r²SCAN": {"program": "VASP, shifted towards our DFT code", "charge": 1, "energy_eV": 10.43}, "HSE06": {"program": "our DFT code", "charge": 1, "energy_eV": 10.45, "by_charge_with_fermi_level_at_valence_band_top_eV": {"+2": 5.11, "+1": 7.56, "0": 11.49}}, "rev-vdW-DF2": {"program": "VASP, shifted towards our DFT code", "charge": 1, "energy_eV": 10.73}, "agreement": {"on_the_sign": "they agree", "spread_eV": 0.3, "spread_as_percent_of_the_mean_size": 3}}, "explaining_quantities": {"about": "These are for the first supercell, and the charges that came out stable, except those whose energy is only an estimate. Each functional relaxes from the last one's structure, and stops once it's predicted to gain under 8 meV more (16 in r²SCAN, after its first step), so distances may be a few hundredths of an Å off its own minimum, or still the last one's. One k-point can split bonds that should be equal, by as much as 6% for a soft centre in a narrow gap, and so a splitting of that size doesn't show a real distortion. A guest's move off its site may be false too. Orbitals are Kohn–Sham ones at the supercell's one k-point, which misses the band edges, and count from that functional's own valence-band top with no correction for the cell's charge, so they aren't transition levels. The nearest atoms needn't all be bonded.", "host_band_edges_on_r²SCAN's_structure_with_the_mean_potentials_aligned": {"r²SCAN": {"valence_band_top_eV": 0.0, "conduction_band_bottom_eV": 4.98}, "HSE06": {"valence_band_top_eV": -0.7, "conduction_band_bottom_eV": 5.09}}, "host_static_permittivity_in_r²SCAN_principal_values": [6.9, 6.9, 6.9], "r²SCAN": {"moments_and_shares": "within VASP's atomic spheres", "nearest_atoms_of_the_replaced_atom_Å": {"N": [1.56, 1.56, 1.56, 1.56]}, "by_charge": {"+2": {"nearest_atoms_Å": {"N": [1.85, 1.85, 1.85, 1.85]}, "guest_off_its_site_Å": 0.03, "largest_move_of_a_host_atom_Å": 0.3, "the_cell's_moment_μB": 0, "highest_filled_orbital": {"eV": -0.33, "percent_on_the_guest": 0}, "lowest_empty_orbital": {"eV": 2.77, "percent_on_the_guest": 77}}, "+1": {"nearest_atoms_Å": {"N": [1.86, 1.87, 1.88, 1.88]}, "guest_off_its_site_Å": 0.03, "largest_move_of_a_host_atom_Å": 0.32, "the_cell's_moment_μB": 1, "moment_on_the_guest_μB": 0.71, "highest_filled_orbital": {"eV": 3.06, "percent_on_the_guest": 78}, "lowest_empty_orbital": {"eV": 3.64, "percent_on_the_guest": 79}}, "0": {"nearest_atoms_Å": {"N": [1.9, 1.9, 1.91, 1.92]}, "guest_off_its_site_Å": 0.03, "largest_move_of_a_host_atom_Å": 0.35, "the_cell's_moment_μB": 2, "moment_on_the_guest_μB": 1.36, "highest_filled_orbital": {"eV": 3.97, "percent_on_the_guest": 80}, "lowest_empty_orbital": {"eV": 5.38, "percent_on_the_guest": 28}}}}, "HSE06": {"moments_and_shares": "Hirshfeld's and Voronoi's, in our DFT code", "nearest_atoms_of_the_replaced_atom_Å": {"N": [1.56, 1.56, 1.56, 1.56]}, "by_charge": {"+2": {"nearest_atoms_Å": {"N": [1.84, 1.84, 1.85, 1.85]}, "guest_off_its_site_Å": 0.03, "largest_move_of_a_host_atom_Å": 0.3, "the_cell's_moment_μB": 0, "highest_filled_orbital": {"eV": -0.36, "percent_on_the_guest": 0}, "lowest_empty_orbital": {"eV": 3.76, "percent_on_the_guest": 56}}, "+1": {"nearest_atoms_Å": {"N": [1.87, 1.87, 1.88, 1.88]}, "guest_off_its_site_Å": 0.03, "largest_move_of_a_host_atom_Å": 0.32, "the_cell's_moment_μB": 1, "moment_on_the_guest_μB": 0.66, "highest_filled_orbital": {"eV": 2.99, "percent_on_the_guest": 58}, "lowest_empty_orbital": {"eV": 4.7, "percent_on_the_guest": 56}}, "0": {"nearest_atoms_Å": {"N": [1.9, 1.9, 1.9, 1.92]}, "guest_off_its_site_Å": 0.02, "largest_move_of_a_host_atom_Å": 0.35, "the_cell's_moment_μB": 2, "moment_on_the_guest_μB": 1.29, "highest_filled_orbital": {"eV": 4.07, "percent_on_the_guest": 57}, "lowest_empty_orbital": {"eV": 6.2, "percent_on_the_guest": 12}}}}, "DD-RSH-CAM": {"moments_and_shares": "Hirshfeld's and Voronoi's, in our DFT code", "nearest_atoms_of_the_replaced_atom_Å": {"N": [1.56, 1.56, 1.56, 1.56]}, "by_charge": {"+2": {"nearest_atoms_Å": {"N": [1.84, 1.84, 1.85, 1.85]}, "guest_off_its_site_Å": 0.03, "largest_move_of_a_host_atom_Å": 0.3, "the_cell's_moment_μB": 0, "highest_filled_orbital": {"eV": -0.38, "percent_on_the_guest": 0}, "lowest_empty_orbital": {"eV": 4.64, "percent_on_the_guest": 55}}, "+1": {"nearest_atoms_Å": {"N": [1.87, 1.87, 1.88, 1.88]}, "guest_off_its_site_Å": 0.03, "largest_move_of_a_host_atom_Å": 0.32, "the_cell's_moment_μB": 1, "moment_on_the_guest_μB": 0.67, "highest_filled_orbital": {"eV": 2.95, "percent_on_the_guest": 58}, "lowest_empty_orbital": {"eV": 5.54, "percent_on_the_guest": 55}}, "0": {"nearest_atoms_Å": {"N": [1.9, 1.9, 1.9, 1.91]}, "guest_off_its_site_Å": 0.02, "largest_move_of_a_host_atom_Å": 0.35, "the_cell's_moment_μB": 2, "moment_on_the_guest_μB": 1.3, "highest_filled_orbital": {"eV": 4.02, "percent_on_the_guest": 58}, "lowest_empty_orbital": {"eV": 7.01, "percent_on_the_guest": 11}}}}}, "structure": {"host": {"relaxed_in": "r²SCAN", "relaxed_by": "our DFT code", "cell": {"a": 3.61}, "sites": [["B", "4a", 0, 0, 0], ["N", "4c", 0.25, 0.25, 0.25]], "starting_structure": "a measured one from the Crystallography Open Database"}, "defect_in_r²SCAN": {"supercell_vectors_Å": [[-7.219, 0.0, 7.219], [0.0, 7.219, 7.219], [-7.219, 7.219, 0.0]], "the_16_nearest_atoms_from_the_guest_by_charge_Å": {"+2": [["N", -1.08, -1.08, 1.04], ["N", 1.08, 1.08, 1.04], ["N", 1.05, -1.05, -1.1], ["N", -1.05, 1.05, -1.1], ["B", -1.88, 0.0, 1.85], ["B", 0.0, -1.88, 1.85], ["B", 0.0, 1.88, 1.85], ["B", 1.88, 0.0, 1.85], ["B", 1.87, -1.87, -0.03], ["B", -1.87, 1.87, -0.03], ["B", -1.88, -1.88, -0.03], ["B", 1.88, 1.88, -0.03], ["B", 0.0, -1.87, -1.91], ["B", -1.87, 0.0, -1.91], ["B", 1.87, 0.01, -1.9], ["B", 0.0, 1.87, -1.91]], "+1": [["N", 1.11, 1.06, 1.06], ["N", -1.11, -1.08, 1.06], ["N", -1.09, 1.05, -1.11], ["N", 1.09, -1.06, -1.11], ["B", 0.02, 1.85, 1.83], ["B", -0.02, -1.86, 1.83], ["B", -1.87, 1.86, -0.05], ["B", -1.88, -0.02, 1.85], ["B", 1.87, 1.86, -0.01], ["B", 1.88, 0.01, 1.85], ["B", 1.87, -1.87, -0.05], ["B", -0.02, 1.85, -1.89], ["B", -1.87, -1.87, -0.01], ["B", 0.02, -1.86, -1.89], ["B", -1.87, 0.01, -1.9], ["B", 1.87, -0.02, -1.9]], "0": [["N", 1.09, 1.08, 1.12], ["N", -1.12, 1.08, -1.09], ["N", 1.09, -1.13, -1.09], ["N", -1.11, -1.12, 1.11], ["B", 1.85, 1.84, 0.05], ["B", -0.06, 1.84, -1.85], ["B", 1.85, -0.06, -1.85], ["B", 0.02, 1.84, 1.88], ["B", -1.88, 1.84, -0.03], ["B", -1.87, 0.02, -1.84], ["B", 1.84, 0.02, 1.88], ["B", 0.02, -1.88, -1.84], ["B", 1.84, -1.88, -0.02], ["B", -1.87, -0.05, 1.87], ["B", -1.86, -1.87, 0.05], ["B", -0.05, -1.87, 1.87]]}}}, "notes": {"on all the methods": ["Charges from +2 to −2 were calculated, in a supercell of 128 atoms whose images lie 10.2 Å apart. There, at one mean-value k-point, away from Γ, VASP relaxed 43 defect structures with PBEsol, and then, with r²SCAN, the best at each charge that the defect held. A relaxation stops, often at its first step in the second functional, once it is predicted to gain under 4 meV more in the first or 8 meV in the second (16 after its first step), and that gain is counted. One that runs out of steps may have up to 50 meV left. The size correction (after Kumagai and Oba) uses a static permittivity of 6.9. Of the structures in PBEsol, 24 began from random distortions, at charges of +2, +1, 0 and −1. Where PBEsol left other forms near the best there, the lowest few were relaxed in r²SCAN too. That stage found no clearly lower state that is counted.", "Only the nearest neighbours are listed, so longer bonds may be left out.", "Every value leaves out spin–orbit coupling, which in r²SCAN hardly changes the host's gap. It is strong in the 5d shell of Ta, so any level or spin that involves that shell is less sure.", "The host was relaxed with its symmetry kept. On a coarser k-mesh that both codes took, VASP's gap with the supercell's PAW files differs from our DFT code's in HSE06 by −0.008 eV (−0.1%), and in DD-RSH-CAM by −0.005 eV (−0.1%).", "DD-RSH-CAM's share of exact exchange comes from the electronic permittivity in r²SCAN, and wasn't made self-consistent. Fitted to the screening in the random-phase approximation on r²SCAN's bands, its inverse range is 1.65 Å⁻¹.", "The search can still miss a lower structure. In 91 settled defects of a random sample, twelve further random starting structures at each charge that they held lowered the least energy at some Fermi level by over 0.1 eV in 11, in r²SCAN's first supercell. The median of those falls was 0.4 eV (17% of the gap), and the largest 1.9 eV. Counting unstable charges too, 27 of 424 states fell by over 0.1 eV. This record's values include no such further random structures.", "To scale any error here, 0.1 eV is 1.7% of this crystal's gap in HSE06. The tests and other runs of ours that the methods' notes cite mostly used earlier builds of the programs."], "on r²SCAN": ["Aligned by the mean electrostatic potential, HSE06's valence-band top lies 0.70 eV below r²SCAN's, and its conduction-band bottom 0.11 eV above r²SCAN's, whose gap is 4.98 eV with the supercell's settings. Unless it is said below, a deep level stays put while those edges move, so its depth changes by that edge's shift.", "With r²SCAN, VASP also relaxed the states that are stable or nearly so in a larger supercell, of 280 atoms whose images lie 13.0 Å apart, and corrected them likewise. That changed their energies by −0.23 eV at +2, −0.30 eV at +1 and −0.43 eV at 0. The results include those changes, while the structures and the relaxation that follows a capture are the first cell's. Any other charge takes the change of the nearest one that was repeated. Counting from the valence-band top, the first cell alone gave (+2/+1) at 2.74 eV; (+1/0) at 4.19 eV. A still larger cell might move (+1/0) and the formation energy by up to as much again, either way.", "No negative state was found to be stable in the gap (though the crossing (0/−1) lies only 0.50 eV inside the conduction band).", "At a charge of +2, it has 4 N at 1.85 Å, where B had 4 N at 1.56 Å. At a charge of +1, with one unpaired electron and 85% of the atoms' spin on one Ta, it has 4 N at 1.87 Å, where B had 4 N at 1.56 Å. At a charge of 0, with two unpaired electrons and 86% of the atoms' spin on one Ta, it has 4 N at 1.91 Å, where B had 4 N at 1.56 Å.", "At a charge of +2 the defect can capture an electron from the conduction-band bottom, which frees 3.11 eV. The atoms then move, by 0.5 amu^½ Å in mass-weighted distance, and give 0.49 eV to phonons, so the emission peaks at 2.62 eV. Of that relaxation, 0.18 eV is the correction for the cell's size, mostly for the ions' polarisation beyond it. The motion and its forces are only those within the cell. By the forces that set off that motion, the phonons' mean energy is 131 meV, and so the Huang–Rhys factor is 3.7. That makes the band 0.60 eV wide at half its height in the cold, and 0.60 eV at 300 K. The two states' parabolas cross 3.5 eV up, which is the classical barrier to capture without light. Any error in HSE06's gap passes into these energies. Stiff modes rule the phonons' mean energy, so the Huang–Rhys factor is a lower bound. This isn't the light of a transition within Ta's own d or f shells, which wasn't calculated. In our tests of an earlier version of this method in GaN, emission peaks were 0.15 to 0.9 eV too low, or 4 to 26% of its gap.", "Where Ta has a partly filled d or f shell, its levels are less sure, since r²SCAN misplaces such a shell.", "With the Fermi level at the valence-band top, the formation energy is 24.76 eV at a charge of −2. By these runs that charge is never stable, and in a larger cell the defect may not keep it.", "N₂ is taken as no richer than at 1000 K and 1 bar, and all else is at 0 K.", "The supercell's shape and volume were held, and the strain around this Ta reaches its images, so the formation energies may be too high or too low.", "HSE06 often makes so wide a gap too narrow, by a few tenths of an eV or, in the widest, by over 2 eV, so levels may lie further from one edge or both than is given, and one just inside the true gap may be missed. The edges' error also passes into the formation energies of charged states, and of those with a shallow or localised carrier.", "The chemical potentials rest on energies at 0 K in r²SCAN, by our DFT code, of the elements, the host and any competing phases, each relaxed within its symmetry and searched for lower magnetic states in small cells. Those phases were picked from lists of known and predicted crystals by earlier calculations and learned potentials' estimates, so one may have been missed. Unmeasured cells that seem to be only the host with a little of the guest weren't counted.", "The formation energy depends only on the difference between the two chemical potentials, and other pairs may give the same."], "on HSE06": ["Our DFT code then relaxed the perfect cell and six of the defect's structures in HSE06, on the same lattice. The perfect cell's atoms hardly moved. The valence-band top is the perfect cell's highest level, moved by HSE06's step from its k-point to the true top, and the gap of 5.8 eV is HSE06's by our DFT code.", "At each structure's end our DFT code searched for a lower electronic state, with the net spin free. The atoms were held in that search, so it can miss a state that is lower only once they have moved. For the states that count it found none more than 0.03 eV lower.", "With r²SCAN, VASP also relaxed the states that are stable or nearly so in a larger supercell, of 280 atoms whose images lie 13.0 Å apart, and corrected them likewise. That changed their energies by −0.23 eV at +2, −0.30 eV at +1 and −0.43 eV at 0. HSE06 wasn't run in that cell, and its energies at those charges are given the same changes. A still larger cell might move a level by up to as much again, either way. Any other charge takes the change of the nearest one that was repeated.", "As the Fermi level rises through the gap, the defect's charge goes from +2 to +1, then 0. (+2/+1) lies 2.45 eV above the valence-band top and 3.34 eV below the conduction-band bottom. (+1/0) lies 3.93 eV above the valence-band top and 1.86 eV below the conduction-band bottom. No negative state was found to be stable in the gap (though the crossing (0/−1) lies only 0.39 eV inside the conduction band).", "Counting from the valence-band top, the study from r²SCAN's energies, in the same gap, has (+2/+1) at 2.68 eV; (+1/0) at 4.06 eV.", "At a charge of +2, it has 4 N at 1.84 Å, where B had 4 N at 1.56 Å. At a charge of +1, with one unpaired electron and 67% of the atoms' spin on one Ta, it has 4 N at 1.87 Å, where B had 4 N at 1.56 Å. At a charge of 0, with two unpaired electrons and 65% of the atoms' spin on one Ta, it has 4 N at 1.90 Å, where B had 4 N at 1.56 Å.", "The defect's own relaxation in HSE06 gained 0.00 eV at +2, 0.01 eV at +1, 0.01 eV at 0, 0.01 eV at −1 and 0.02 eV at −2.", "At a charge of +2 the defect can capture an electron from the conduction-band bottom, which frees 3.34 eV. The atoms then move, by 0.5 amu^½ Å in mass-weighted distance, and give 0.49 eV to phonons, so the emission peaks at 2.85 eV. Of that relaxation, 0.18 eV is the correction for the cell's size, mostly for the ions' polarisation beyond it. The motion and its forces are only those within the cell. By the forces that set off that motion, the phonons' mean energy is 131 meV, and so the Huang–Rhys factor is 3.8. That makes the band 0.60 eV wide at half its height in the cold, and 0.60 eV at 300 K. The two states' parabolas cross 4.1 eV up, which is the classical barrier to capture without light. Any error in HSE06's gap passes into these energies. Stiff modes rule the phonons' mean energy, so the Huang–Rhys factor is a lower bound. This isn't the light of a transition within Ta's own d or f shells, which wasn't calculated. This hybrid's light, as it's calculated here, wasn't checked against measurement.", "Where Ta has a partly filled d or f shell, its levels are less sure, since its starting structures and spins come from semilocal functionals, and a hybrid too can misplace such a shell.", "HSE06 often makes so wide a gap too narrow, by a few tenths of an eV or, in the widest, by over 2 eV, so levels may lie further from one edge or both than is given, and one just inside the true gap may be missed."], "on DD-RSH-CAM": ["Our DFT code then relaxed the perfect cell and seven of the defect's structures in DD-RSH-CAM, on the same lattice. The perfect cell's atoms hardly moved. The valence-band top is the perfect cell's highest level, moved by DD-RSH-CAM's step from its k-point to the true top, and the gap of 6.5 eV is DD-RSH-CAM's by our DFT code. DD-RSH-CAM's share of exact exchange falls from 100% at short range to 22% at long range, which is the inverse of the crystal's electronic permittivity, and is half way between at 0.3 Å.", "At each structure's end our DFT code searched for a lower electronic state, with the net spin free. The atoms were held in that search, so it can miss a state that is lower only once they have moved. For the states that count it found none more than 0.03 eV lower.", "With r²SCAN, VASP also relaxed the states that are stable or nearly so in a larger supercell, of 280 atoms whose images lie 13.0 Å apart, and corrected them likewise. That changed their energies by −0.23 eV at +2, −0.30 eV at +1 and −0.43 eV at 0. DD-RSH-CAM wasn't run in that cell, and its energies at those charges are given the same changes. A still larger cell might move a level by up to as much again, either way. Any other charge takes the change of the nearest one that was repeated.", "As the Fermi level rises through the gap, the defect's charge goes from +2 to +1, then 0. (+2/+1) lies 2.88 eV above the valence-band top and 3.66 eV below the conduction-band bottom. (+1/0) lies 4.34 eV above the valence-band top and 2.20 eV below the conduction-band bottom. No negative state was found to be stable in the gap (though the crossing (0/−1) lies only 0.16 eV inside the conduction band).", "Counting from the valence-band top, the study from r²SCAN's energies, in HSE06's gap of 5.8 eV, has (+2/+1) at 2.68 eV; (+1/0) at 4.06 eV. That puts (+2/+1) 3.11 eV and (+1/0) 1.73 eV below HSE06's conduction-band bottom.", "At a charge of +2, it has 4 N at 1.84 Å, where B had 4 N at 1.56 Å. At a charge of +1, with one unpaired electron and 68% of the atoms' spin on one Ta, it has 4 N at 1.87 Å, where B had 4 N at 1.56 Å. At a charge of 0, with two unpaired electrons and 66% of the atoms' spin on one Ta, it has 4 N at 1.90 Å, where B had 4 N at 1.56 Å.", "The defect's own relaxation in DD-RSH-CAM gained 0.01 eV at +2, 0.01 eV at +1, 0.01 eV at 0, 0.02 eV at −1 and 0.03 eV at −2.", "At a charge of +2 the defect can capture an electron from the conduction-band bottom, which frees 3.66 eV. The atoms then move, by 0.5 amu^½ Å in mass-weighted distance, and give 0.51 eV to phonons, so the emission peaks at 3.16 eV. Of that relaxation, 0.18 eV is the correction for the cell's size, mostly for the ions' polarisation beyond it. The motion and its forces are only those within the cell. By the forces that set off that motion, the phonons' mean energy is 132 meV, and so the Huang–Rhys factor is 3.9. That makes the band 0.61 eV wide at half its height in the cold, and 0.61 eV at 300 K. The two states' parabolas cross 4.9 eV up, which is the classical barrier to capture without light. Any error in DD-RSH-CAM's gap passes into these energies. Stiff modes rule the phonons' mean energy, so the Huang–Rhys factor is a lower bound. This isn't the light of a transition within Ta's own d or f shells, which wasn't calculated. This hybrid's light, as it's calculated here, wasn't checked against measurement.", "Where Ta has a partly filled d or f shell, its levels are less sure, since its starting structures and spins come from semilocal functionals, and a hybrid too can misplace such a shell."]}, "run_times": ["HSE06 single point, with a search for lower states, in our DFT code, 2 runs (128 atoms): 215 to 1,114 s each on 8 vCPUs (AMD EPYC).", "HSE06 relaxation, with a search for lower states, in our DFT code, 7 runs (128 atoms): 81 to 2,455 s each on 8 vCPUs (AMD EPYC, Intel Xeon).", "HSE06 band edges of the host in our DFT code (2 atoms): 5 s on 16 vCPUs (AMD EPYC).", "DD-RSH-CAM single point, with a search for lower states, in our DFT code, 2 runs (128 atoms): 271 to 1,947 s each on 8 vCPUs (AMD EPYC, Intel Xeon).", "DD-RSH-CAM relaxation, with a search for lower states, in our DFT code, 8 runs (128 atoms): 178 to 3,724 s each on 8 vCPUs (AMD EPYC, Intel Xeon).", "DD-RSH-CAM band edges of the host in our DFT code (2 atoms): 8 s on 16 vCPUs (AMD EPYC).", "HSE06 single point of a reference in our DFT code, 2 runs (1 to 12 atoms): 19 to 34 s each on 8 vCPUs (AMD EPYC).", "r²SCAN single point, with a search for lower states, in our DFT code, 4 runs (128 atoms): 38 to 214 s each on 8 vCPUs (AMD EPYC, Intel Xeon).", "r²SCAN single point of a reference in our DFT code, 2 runs (1 to 12 atoms): 3 to 5 s each on 8 vCPUs (AMD EPYC).", "G₀W₀ of the host in our DFT code (2 atoms): 7 s on 16 vCPUs (AMD EPYC).", "G₀W₀ of a doped supercell in our DFT code (128 atoms): 107 s on 16 vCPUs (Intel Xeon)."]}